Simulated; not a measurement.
{"formula": "ErAl2Ge2", "space_group": "P-3m1", "property": "electric field gradients and quadrupole couplings", "method": {"name": "r²SCAN", "program": "our DFT code", "known_error": "In our tests on 74 crystals, 83 quadrupole couplings of various elements lay typically 10% from the measured ones, and within 25% four times in five, though small ones can be far off."}, "notes": ["The gradients are for atoms at rest. Vzz is the tensor's principal value of largest size. A coupling is the size of eQVzz/h, for the isotope's tabulated quadrupole moment Q (Stone, IAEA, INDC(NDS)-0833, 2021).", "In our tests on five metals of lanthanides with 4f in the core, each relaxed in both codes, our DFT code's and VASP's gradients at atoms other than the lanthanide and Pt differed by up to a quarter, and small ones and their asymmetries by more.", "Any hyperfine field from the 4f moments of Er is left out.", "The remaining notes are on the crystal's structure and ground state.", "Er is calculated as trivalent, with its 4f electrons held in the core, so their moment and levels are left out. Its PAW file is pslibrary's, regenerated with an added f projector that was set by agreement with VASP."], "caution": "Some of these results are doubtful; see the notes after them.", "structure": {"cell": {"a": 4.23, "c": 6.557}, "sites": [["Er", "1a", 0, 0, 0], ["Al", "2d", "1/3", "2/3", 0.3549], ["Ge", "2d", "1/3", "2/3", 0.7437]], "relaxed_in": "r²SCAN", "starting_structure": "a calculated one from the Materials Project"}, "values": {"sites": {"Er": {"Vzz_1e21_V_per_m2": null}, "Al": {"Vzz_1e21_V_per_m2": -0.31, "asymmetry": 0.0, "Vzz_axis": "along c (towards a neighbouring Ge)", "isotope": "27Al", "quadrupole_coupling_size_MHz": 1.12, "highest_NQR_line_MHz": 0.335}, "Ge": {"Vzz_1e21_V_per_m2": -1.81, "asymmetry": 0.0, "isotope": "73Ge", "quadrupole_coupling_size_MHz": 8.59, "highest_NQR_line_MHz": 1.43}}}, "ground_state": {"method": "r²SCAN", "program": "our DFT code", "energy_above_hull_meV_per_atom": 0, "magnetic_order_without_4f_moments": "none"}, "notes_on_the_results": {"notes": ["In 10²¹ V/m², Vzz comes out as −1.65 (asymmetry 0.00) at Er. That isn't given as a value, since the 4f electrons are frozen as a round shell, which leaves out their own gradient.", "By Löwdin's projections, Al's p orbital along the axis of Vzz holds 0.64 electrons, and the two across it 0.61 each on average. These counts move charge from anions to cations, so they compare only between sites with like neighbours, and to about 0.03 electron. In our tests an imbalance of under 0.2 electron followed the gradient poorly.", "At Ge, a coarser mesh of k-points may change the gradient by up to a quarter, or by 0.04 × 10²¹ V/m² where it is small."]}, "run_times": {"this_property": ["Our DFT code, r²SCAN single point with electric field gradients (5 atoms, 4,500 k-points): 9 s on 16 vCPUs (AMD EPYC).", "Our DFT code, r²SCAN single point with electric field gradients (5 atoms, 2,250 k-points): 13 s on 4 vCPUs (AMD EPYC).", "Our DFT code, r²SCAN single point (5 atoms, 972 k-points): 10 s on 4 vCPUs (AMD EPYC).", "Together these used 3.9 vCPU-minutes."]}}